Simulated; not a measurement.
{"formula": "YIrPtGe2", "space_group": "P4/nmm", "property": "relaxed structure and formation energy", "method": {"name": "r²SCAN", "program": "our DFT code", "known_error": "On alloys and other crystals with few anions or none in our tests, it missed measured formation enthalpies by 0.05 eV per atom and volumes by 1.5% on average. Its competing phases and elements may have used any of our builds. Put on one zero, their energies agreed within 0.13 meV per atom in nine of ten, but about one magnetic run in fifty ended in another state."}, "notes": ["A learned potential took the relaxation's first steps, and DFT finished it. No distortion of lower symmetry was looked for, except any that an order of spins or orbitals brings, so the crystal may be unstable against one.", "The values with spin–orbit coupling rest on a further run, with no atom moved. All the others leave it out. In our tests on six compounds, our DFT code and VASP differed by 0.01 eV per atom on average in the coupling's effect on the formation energy.", "The hull is built from a list of measured and predicted phases of these elements, in the same method. Most of those were relaxed by a learned potential and then loosely by DFT, which in a few left the potential's cell as it was.", "In our tests the cohesive energies of 22 transition metals missed by 0.4 eV per atom on average, and a compound carries its elements' errors in proportion.", "The states at the Fermi level are averaged over about 0.1 eV.", "A label such as Ge1 counts that element's sites, in the structure's order.", "The formation energy is relative to hcp Y (ferromagnetic in r²SCAN, unlike the real metal; the moments lower that metal by about 40 meV per Y atom), fcc Ir, fcc Pt and diamond Ge.", "Our list of phases has no other structure of this formula, so none was compared."], "values": {"formation_energy_eV_per_atom": -0.919, "energy_above_hull_meV_per_atom": 0, "cohesive_energy_eV_per_atom": 5.86, "band_gap_eV": 0.0, "states_at_fermi_level_per_eV_per_atom": 0.36, "unenhanced_sommerfeld_coefficient_mJ_per_K2_per_mol_of_atoms": 0.85, "density_g_per_cm3": 11.46, "volume_Å3_per_atom": 18.01, "magnetic_order": "none", "formation_energy_with_spin_orbit_eV_per_atom": -0.904, "band_gap_with_spin_orbit_eV": 0.0, "states_at_fermi_level_with_spin_orbit_per_eV_per_atom": 0.36, "dimensions_of_bonding": 3, "is_polar": false, "nearest_neighbours_Å": {"Pt–Ge": 2.43, "Ir–Ge": 2.47, "Y–Ge": 3.18}, "neighbours": {"Y": "8 Ge (4 at 3.18 and 4 at 3.38 Å), 4 Pt at 3.19 Å and 4 Ir at 3.29 Å [1 more Ge at 3.88 Å]", "Ir": "4 Ge at 2.47 Å, 4 Ir at 2.94 Å and 4 Y at 3.29 Å", "Pt": "5 Ge (1 at 2.43 and 4 at 2.53 Å) and 4 Y at 3.19 Å", "Ge1": "4 Pt at 2.53 Å, 4 Ge at 2.94 Å and 4 Y at 3.38 Å [distorted cuboctahedron]", "Ge2": "1 Pt at 2.43 Å, 4 Ir at 2.47 Å and 4 Y at 3.18 Å"}, "lowest_mixture_of_other_formulas": [{"formula": "YPt2Ge2", "space_group": "P2_1/c", "share_of_atoms": 0.5, "formation_energy_eV_per_atom": -0.951, "structure_is_by_analogy": true}, {"formula": "Y4Ir7Ge6", "space_group": "Im-3m", "share_of_atoms": 0.364, "formation_energy_eV_per_atom": -0.942, "structure_is_by_analogy": true}, {"formula": "Y2Ir3Ge5", "space_group": "Ibam", "share_of_atoms": 0.071, "formation_energy_eV_per_atom": -0.78, "structure_is_from": "the Materials Project"}, {"formula": "Ir4Ge5", "space_group": "P-4c2", "share_of_atoms": 0.064, "formation_energy_eV_per_atom": -0.355, "structure_is_from": "the Materials Project"}], "energy_above_that_mixture_meV_per_atom": -22}, "structure": {"origin_choice": 2, "cell": {"a": 4.161, "c": 10.406}, "sites": [["Y", "2c", 0.25, 0.25, 0.2444], ["Ir", "2a", 0.75, 0.25, 0], ["Pt", "2c", 0.25, 0.25, 0.638], ["Ge", "2b", 0.75, 0.25, 0.5], ["Ge", "2c", 0.25, 0.25, 0.8714]], "relaxed_in": "r²SCAN", "before_relaxation": {"source": "a calculated one from the Open Quantum Materials Database", "space_group": "P4/nmm", "origin_choice": 2, "cell": {"a": 4.197, "c": 10.43}, "sites": [["Y", "2c", 0.25, 0.25, 0.2461], ["Ir", "2a", 0.75, 0.25, 0], ["Pt", "2c", 0.25, 0.25, 0.6372], ["Ge", "2b", 0.75, 0.25, 0.5], ["Ge", "2c", 0.25, 0.25, 0.8711]]}}, "notes_on_the_results": {"notes": ["The relaxed crystal is itself among the listed phases, one from OQMD.", "No lower state came from starting with parallel or opposed spins."]}, "run_times": {"relaxation_and_ground_state": ["The learned potential PET-MAD, first guess at the structure, which DFT may not use (10 atoms): 12 s on 4 vCPUs (Intel Xeon).", "Our DFT code, r²SCAN single point, 8 runs (10 atoms): from 8 s (216 k-points, light settings) to 19 s (196 k-points, spin-polarised, light settings) on 4 vCPUs (AMD EPYC), summing to 1.8 min.", "Our DFT code, r²SCAN single point, 4 runs (20 atoms, spin-polarised, light settings): from 13 s (98 k-points) to 23 s (108 k-points) on 16 vCPUs (AMD EPYC), summing to 67 s.", "Our DFT code, r²SCAN relaxation (10 atoms, 200 k-points, 6 steps): 21 s on 4 vCPUs (AMD EPYC).", "Our DFT code, r²SCAN single point with band energies (10 atoms, 256 k-points, bands at 126 k-points): 11 s on 16 vCPUs (AMD EPYC).", "Our DFT code, r²SCAN single point with density of states (10 atoms, 147 k-points, 1,176-point k-mesh for the density of states): 14 s on 4 vCPUs (AMD EPYC).", "Our DFT code, r²SCAN+SOC single point with density of states (10 atoms, 147 k-points, 1,176-point k-mesh for the density of states): 22 s on 16 vCPUs (AMD EPYC).", "Together these used 37 vCPU-minutes."]}}